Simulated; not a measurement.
{"material": "AlN with Y on 33.3% of the cation sites, stress-free", "series": ["AlN with 16 X on cation sites, in a cell of 48 formula units, stress-free: the element X changes", "AlN with n Y on cation sites, in a cell of 48 formula units, stress-free: the number n changes"], "method": "Plane-wave PAW DFT in our DFT code, with static nuclei, in a neutral periodic cell of 48 formula units, Al32Y16N48. Structures were searched with the learned potential PET-MAD, which also proposed the steps, and relaxed on r²SCAN+rVV10's forces at the k-point (¼, ¼, ¼). Values in r²SCAN, PBEsol and LDA are each relaxed again in that functional, on its own lattice, and HSE06's are single points on the r²SCAN+rVV10 structures. Energies, gaps and charges are taken on four k-points that include Γ, after a search for lower electronic states, which also tries spin in the main method, and in the others if the gap is narrow. A gap is between the last filled and the first empty level there, a defect's included. The smooth cutoff is centred at 570 eV, or 510 eV in HSE06. The cell's size and c/a are free, and it keeps its hexagonal or cubic shape. The cations are in one fixed quasi-random arrangement. Coordinations are Hoppe's effective ones, with their weighted bond lengths. The layered structure is the wurtzite's own cell, relaxed with each column's mean buckling held at zero, so it needn't be a minimum. Rock salt and zinc blende have a quasi-random arrangement of their own. Two cells' levels are lined up by the mean electrostatic potential at their N atoms. There is no vibrational, surface or interface energy.", "known_errors": ["The checks against measurements give mean differences, for r²SCAN+rVV10 unless another method is named. Our marks were set beforehand. A value's is in brackets, and changes between compositions or stresses have to be within 50% of their size, with 80% going the right way.", "The lattice constant a, against AlScN and GaScN films: 0.8% off on 13 values (mark 1%); the changes are 31% off; 9 of 9 go the right way. This met our marks.", "The ratio c/a, against AlScN, AlBN, GaScN and ZnMgO films: 0.9% off on 20 values (mark 1.5%); the changes are 33% off; 12 of 12 go the right way. This met our marks.", "The HSE06 gap, against AlScN, AlBN, AlYN and ZnMgO films: 12% off on 13 values (mark 10%); the changes are 39% off; 7 of 8 go the right way. This missed our marks.", "The dopant's share past which rock salt is lower than wurtzite, against where it first appears in films: 33% off on 4 values (mark 25%). This missed our marks. It's 49% against 35 to 40% in AlScN, 37% against 58% in ZnMgO, and 19% against 30% in AlCrN.", "Other dopants weren't checked, nor the effects of vacancies or strain.", "VASP's r²SCAN+rVV10 differs by 1% on 7 energies (of 339 meV per formula unit on average).", "In undoped crystals, on 33 energies (of 350 meV per formula unit on average), the differences from the RPA are 3% for r²SCAN+rVV10, 5% for r²SCAN, 9% for PBEsol, 6% for LDA and 4% for HSE06.", "A doped cell's stress-free phases are searched twice, the second time harder. So a lower form may remain.", "Another quasi-random arrangement of the dopants changed 36 energies between phases by 5% on average, and 27 meV per formula unit at most."], "doubts": ["Some of these results are doubtful; see the notes after them."], "energy_over_the_wurtzite_phase_meV_per_formula_unit": {"layered hexagonal (held flat)": {"r²SCAN+rVV10": 207.8, "r²SCAN": 214.2, "PBEsol": 166.5, "LDA": 168.4, "HSE06": 199.8, "methods_agree_on_the_sign": "yes"}, "rock salt": {"r²SCAN+rVV10": 285.5, "PBEsol": 218.7, "LDA": 211.7, "HSE06": 292.3, "methods_agree_on_the_sign": "yes among these, but there is no value in r²SCAN"}, "zinc blende": {"r²SCAN+rVV10": 99.2, "r²SCAN": 98.7, "PBEsol": 95.7, "LDA": 97.9, "HSE06": 104.0, "methods_agree_on_the_sign": "yes"}}, "lowest_of_these": {"r²SCAN+rVV10": "wurtzite", "r²SCAN": "wurtzite", "PBEsol": "wurtzite", "LDA": "wurtzite", "HSE06": "wurtzite"}, "changes": {"from": "AlN, stress-free", "the layered hexagonal (held flat) phase's energy over the wurtzite phase's, in meV per formula unit": {"r²SCAN+rVV10": -9.6, "r²SCAN": -13.2, "PBEsol": -18.2, "LDA": -12.8, "HSE06": -16.1, "methods_agree_on_the_sign": "yes"}, "the rock salt phase's energy over the wurtzite phase's, in meV per formula unit": {"r²SCAN+rVV10": -15.4, "PBEsol": 10.0, "LDA": 17.7, "HSE06": 1.9, "methods_agree_on_the_sign": "no among these, but there is no value in r²SCAN"}, "the zinc blende phase's energy over the wurtzite phase's, in meV per formula unit": {"r²SCAN+rVV10": 51.3, "r²SCAN": 50.4, "PBEsol": 51.2, "LDA": 52.8, "HSE06": 51.7, "methods_agree_on_the_sign": "yes"}, "the wurtzite phase's gap, in eV": {"r²SCAN+rVV10": -1.73, "r²SCAN": -1.71, "PBEsol": -1.43, "LDA": -1.74, "HSE06": -1.72, "methods_agree_on_the_sign": "yes"}, "the wurtzite phase's last filled and first empty levels, in eV": {"HSE06": [0.28, -1.44]}}, "phases": {"wurtzite": {"search": "PET-MAD relaxed 51 starts, of which 51 kept this phase, and r²SCAN+rVV10 refined 2.", "r²SCAN+rVV10": {"a_A": 3.346, "c_A": 5.169, "c_over_a": 1.545, "mean_u": 0.393, "least_and_most_buckling_of_a_column_A": [0.24, 0.74], "volume_per_cation_site_A3": 25.06, "by_element": {"Al": {"coordination": 3.9, "bond_A": 1.922, "bader_charge_e": 2.48}, "Y": {"coordination": 4.1, "bond_A": 2.228, "bader_charge_e": 1.96}, "N": {"coordination": 3.4, "bond_A": 1.967, "bader_charge_e": -2.31}}}, "r²SCAN": {"a_A": 3.35, "c_A": 5.181}, "PBEsol": {"a_A": 3.35, "c_A": 5.151}, "LDA": {"a_A": 3.325, "c_A": 5.108}, "gap_eV": {"r²SCAN+rVV10": 3.16, "r²SCAN": 3.19, "PBEsol": 2.68, "LDA": 2.68, "HSE06": 3.91}}, "layered hexagonal (held flat)": {"r²SCAN+rVV10": {"a_A": 3.52, "c_A": 4.554, "c_over_a": 1.293, "mean_u": 0.5, "least_and_most_buckling_of_a_column_A": [0.0, 0.0], "volume_per_cation_site_A3": 24.44, "by_element": {"Al": {"coordination": 4.0, "bond_A": 1.962, "bader_charge_e": 2.49}, "Y": {"coordination": 4.7, "bond_A": 2.249, "bader_charge_e": 1.96}, "N": {"coordination": 3.8, "bond_A": 2.019, "bader_charge_e": -2.31}}}, "r²SCAN": {"a_A": 3.525, "c_A": 4.569}, "PBEsol": {"a_A": 3.529, "c_A": 4.517}, "LDA": {"a_A": 3.503, "c_A": 4.475}, "gap_eV": {"r²SCAN+rVV10": 1.86, "r²SCAN": 1.9, "PBEsol": 1.45, "LDA": 1.39, "HSE06": 2.55}, "last_filled_and_first_empty_levels'_shifts_from_the_wurtzite_phase_eV": {"HSE06": [0.94, -0.42]}}, "rock salt": {"search": "PET-MAD relaxed 51 starts, of which 51 kept this phase, and r²SCAN+rVV10 refined 4.", "r²SCAN+rVV10": {"a_A": 4.457, "volume_per_cation_site_A3": 22.14, "by_element": {"Al": {"coordination": 4.7, "bond_A": 2.006, "bader_charge_e": 2.49}, "Y": {"coordination": 5.4, "bond_A": 2.327, "bader_charge_e": 1.98}, "N": {"coordination": 4.3, "bond_A": 2.07, "bader_charge_e": -2.32}}}, "PBEsol": {"a_A": 4.423}, "LDA": {"a_A": 4.388}, "gap_eV": {"r²SCAN+rVV10": 2.18, "PBEsol": 1.56, "LDA": 1.51, "HSE06": 2.9}, "last_filled_and_first_empty_levels'_shifts_from_the_wurtzite_phase_eV": {"HSE06": [0.65, -0.37]}}, "zinc blende": {"search": "PET-MAD relaxed 51 starts, of which 51 kept this phase, and r²SCAN+rVV10 refined 2.", "r²SCAN+rVV10": {"a_A": 4.649, "volume_per_cation_site_A3": 25.13, "by_element": {"Al": {"coordination": 4.0, "bond_A": 1.922, "bader_charge_e": 2.48}, "Y": {"coordination": 4.0, "bond_A": 2.227, "bader_charge_e": 1.94}, "N": {"coordination": 3.4, "bond_A": 1.967, "bader_charge_e": -2.3}}}, "r²SCAN": {"a_A": 4.658}, "PBEsol": {"a_A": 4.65}, "LDA": {"a_A": 4.613}, "gap_eV": {"r²SCAN+rVV10": 2.97, "r²SCAN": 3.0, "PBEsol": 2.52, "LDA": 2.52, "HSE06": 3.7}, "last_filled_and_first_empty_levels'_shifts_from_the_wurtzite_phase_eV": {"HSE06": [-0.07, -0.28]}}}, "r²SCAN+rVV10_structure_of_the_wurtzite_phase": {"cell_A": [[10.037, 0.0, 0.0], [0.0, 11.59, 0.0], [0.0, 0.0, 10.339]], "fractional_positions": {"Al": "0.9996 0.0168 0.9973; 0.1672 0.2409 0.0002; 0.9964 0.1562 0.2482; 0.9922 0.0131 0.5044; 0.1436 0.2568 0.5022; 0.9917 0.1720 0.7511; 0.1592 0.4116 0.7515; 0.9889 0.6756 0.2658; 0.1526 0.9305 0.2628; 0.9851 0.4946 0.5160; 0.9894 0.6710 0.7434; 0.1552 0.9223 0.7525; 0.3311 0.1686 0.2675; 0.5106 0.4047 0.2641; 0.5170 0.2477 0.4911; 0.3396 0.4942 0.0107; 0.5038 0.7437 0.9959; 0.5201 0.9207 0.2636; 0.5212 0.7502 0.5088; 0.5126 0.9071 0.7426; 0.8305 0.2443 0.9912; 0.6756 0.1565 0.2655; 0.6815 0.9956 0.5039; 0.8328 0.2478 0.5087; 0.6765 0.1612 0.7397; 0.8285 0.4110 0.7456; 0.6535 0.4962 0.9948; 0.8425 0.9224 0.2639; 0.6818 0.5020 0.5105; 0.8278 0.7505 0.5113; 0.6750 0.6675 0.7469; 0.8433 0.9254 0.7417", "Y": "0.1548 0.4075 0.2337; 0.9896 0.4932 0.9736; 0.1462 0.7593 0.0077; 0.1522 0.7593 0.4912; 0.3383 0.9932 0.0074; 0.5067 0.2569 0.0135; 0.3441 0.9994 0.4830; 0.3261 0.1633 0.7316; 0.5093 0.4138 0.7370; 0.3429 0.6763 0.2373; 0.3303 0.4902 0.4838; 0.3345 0.6735 0.7520; 0.6734 0.0006 0.9962; 0.8295 0.4073 0.2521; 0.8220 0.7605 0.9874; 0.6737 0.6670 0.2492", "N": "0.9973 0.0020 0.1887; 0.1650 0.2186 0.1868; 0.9891 0.1703 0.4377; 0.1291 0.4116 0.4470; 0.0009 0.0126 0.6885; 0.1355 0.2600 0.6865; 0.9994 0.1771 0.9388; 0.1866 0.4027 0.9542; 0.9881 0.5299 0.1862; 0.1468 0.7669 0.2344; 0.9701 0.6519 0.4520; 0.1419 0.9430 0.4398; 0.9952 0.4985 0.7101; 0.1416 0.7628 0.7107; 0.9881 0.6686 0.9200; 0.1478 0.9377 0.9351; 0.3419 0.0008 0.2377; 0.5061 0.2389 0.2325; 0.3257 0.1979 0.4543; 0.5337 0.4096 0.4505; 0.3349 0.9700 0.7030; 0.5230 0.2317 0.6740; 0.3254 0.1716 0.9451; 0.4927 0.4322 0.9460; 0.3532 0.4808 0.2087; 0.5147 0.7807 0.1740; 0.3565 0.6823 0.4595; 0.5374 0.9035 0.4440; 0.3100 0.4896 0.6954; 0.5283 0.7525 0.6881; 0.3384 0.6584 0.9832; 0.5083 0.8903 0.9219; 0.6770 0.0009 0.2163; 0.8328 0.2243 0.1796; 0.6785 0.1597 0.4489; 0.8312 0.4102 0.4689; 0.6749 0.9980 0.6920; 0.8331 0.2480 0.6921; 0.6792 0.1734 0.9212; 0.7998 0.4012 0.9346; 0.6473 0.4843 0.1790; 0.8515 0.7700 0.2037; 0.6741 0.6627 0.4619; 0.8422 0.9166 0.4529; 0.6923 0.5128 0.6904; 0.8325 0.7580 0.6990; 0.6474 0.6513 0.9350; 0.8586 0.9374 0.9221"}}, "notes_on_the_results": {"doubts": ["In r²SCAN, the rock salt phase distorted past our own limit of 0.40 Å rms. It ended 0.42 Å rms from that lattice's sites."]}, "run_times": ["one phase's search with PET-MAD, and its r²SCAN+rVV10 relaxations in our DFT code, 3 runs (96 atoms): 172 to 282 s each on 4 vCPUs (AMD EPYC).", "one phase's search with PET-MAD, and its r²SCAN+rVV10 relaxations in our DFT code, 3 runs (96 atoms): 146 to 438 s each on 8 vCPUs (AMD EPYC).", "one route's r²SCAN+rVV10 relaxations and elastic bands in our DFT code, with starts and steps from PET-MAD (96 atoms): 1,258 s on 4 vCPUs (AMD EPYC).", "r²SCAN+rVV10 single points in our DFT code, with a search for lower electronic states and Bader charges (96 atoms): 491 s on 16 vCPUs (Intel Xeon).", "the phases, bands and saddle relaxed again in r²SCAN, in our DFT code, with steps from PET-MAD (96 atoms): 662 s on 8 vCPUs (AMD EPYC).", "r²SCAN single points in our DFT code, with a search for lower electronic states (96 atoms): 187 s on 16 vCPUs (AMD EPYC).", "the phases, bands and saddle relaxed again in PBEsol, in our DFT code, with steps from PET-MAD (96 atoms): 524 s on 8 vCPUs (AMD EPYC).", "PBEsol single points in our DFT code, with a search for lower electronic states (96 atoms): 48 s on 16 vCPUs (AMD EPYC).", "the phases, bands and saddle relaxed again in LDA, in our DFT code, with steps from PET-MAD (96 atoms): 577 s on 8 vCPUs (AMD EPYC).", "LDA single points in our DFT code, with a search for lower electronic states (96 atoms): 54 s on 16 vCPUs (AMD EPYC).", "HSE06 single points in our DFT code, with a search for lower electronic states (96 atoms): 32 s on one H200."]}